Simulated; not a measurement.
{"formula": "HfS2", "space_group": "R-3m", "property": "point defect", "of": {"defect": "Al on Hf's site"}, "method": {"name": "r²SCAN+rVV10 supercell at one k-point, searched from several starting structures in PBEsol, corrected for its size, and set against HSE06's band edges", "program": "VASP 6.6.1, with our DFT code for the band edges and the permittivity, and pydefect 0.10.1 for the correction", "known_error": "Twenty-four acceptors' levels were 0.26 eV from measured ones on average, and mostly too deep, and localised holes were up to 0.8 eV too deep; formation energies were 0.5 eV off for Schottky and Frenkel pairs, nearly all in halides, and a like calculation of neutral oxygen vacancies was 0.8 eV off."}, "notes": ["Charges from +1 to −1 were calculated, in a supercell of 48 atoms whose images lie 9.6 Å apart. There, at one mean-value k-point, away from Γ, VASP relaxed eight defect structures with PBEsol, and then, with r²SCAN+rVV10, the best at each charge that the defect held. A relaxation stops, often at its first step in the second functional, once it is predicted to gain under 4 meV more in the first or 8 meV in the second, and that gain is counted. One that runs out of steps may have up to 50 meV left. The size correction (after Kumagai and Oba) uses a static permittivity of 5 to 36 by axis.", "Only the nearest neighbours are listed, so longer bonds may be left out.", "The remaining notes are on the crystal's structure and ground state.", "The gap in r²SCAN+rVV10 is typically 20 to 30% too narrow, by our tests."], "values": {"host_band_gap_eV": 1.82, "stable_charges": [0, -1], "further_charges_may_be_stable": true, "transition_levels": [{"charges": "0/-1", "above_valence_band_eV": 0.25, "below_conduction_band_eV": 1.57, "kind": "hole localised at the defect"}], "formation_energy_with_fermi_level_at_valence_band_top_eV": {"+1": 1.62, "0": 1.58, "-1": 1.83}, "formation_energy_with_fermi_level_in_mid_gap_eV": 0.92, "growth_for_these_energies": {"favours_the_defect": "most", "chemical_potentials_from_elements_at_0_K_eV": {"Al": -2.9, "Hf": -5.08}, "in_equilibrium_with": ["solid HfS₃ from the Materials Project", "solid Al₂S₃ from the Materials Project"]}, "unpaired_electrons": {"0": 1, "-1": 0}, "capture_of_a_carrier": {"charge_before": 0, "captures": "electron", "zero_phonon_line_eV": 1.57, "relaxation_energy_eV": 0.7, "mean_phonon_energy_meV": 27, "huang_rhys_factor": 26.0, "classical_barrier_to_nonradiative_capture_eV": 0.27, "emission_peak_if_radiative_eV": 0.87, "emission_width_at_300_K_eV": 0.47}}, "structure": {"cell": {"a": 3.632, "c": 35.655}, "sites": [["Hf", "6c", 0, 0, 0.0824], ["S", "6c", 0, 0, 0.2106], ["S", "6c", 0, 0, 0.3755]], "relaxed_in": "r²SCAN+rVV10", "starting_structure": "a calculated one from the Alexandria database"}, "ground_state": {"method": "r²SCAN+rVV10", "program": "our DFT code", "energy_above_hull_meV_per_atom": 0, "magnetic_order": "none"}, "notes_on_the_results": {"notes": ["Aligned by the mean electrostatic potential, HSE06's valence-band top lies 0.31 eV below r²SCAN+rVV10's, and its conduction-band bottom 0.19 eV above r²SCAN+rVV10's, whose gap is 1.32 eV with the supercell's settings. These values leave out spin–orbit coupling, which hardly changes the ground state's gap. Unless it is said below, a deep level stays put while those edges move, so its depth changes by that edge's shift.", "At the level (0/−1) the hole is localised on a pair of S that were 3.45 Å apart. Its energy is taken from the orbital that it empties, in the distorted cell with that orbital filled, since r²SCAN would spread it out, and moves with the valence-band top from r²SCAN to HSE06. It isn't known whether the defect can turn positive, since no starting structure put a second hole into the first one's distortion.", "At a charge of −1, it has 6 S at 2.45 to 2.48 Å, where Hf had 6 S at 2.54 Å. At a charge of 0 the defect has the localised hole. It is shared by two S, which close from 3.45 to 3.09 Å and hold 34% of its orbital each.", "At a charge of +1 it or the atoms near it can rearrange, but the best such structure that was found misses being stable by 0.04 eV where it comes nearest: it has 6 S at 2.29 to 2.50 Å, where Hf had 6 S at 2.54 Å, and lies 0.5 Å off the site.", "At a charge of 0 the defect can capture an electron from the conduction-band bottom, which frees 1.57 eV. The atoms then move, by 4.3 amu^½ Å in mass-weighted distance, and give 0.70 eV to phonons, so the emission peaks at 0.87 eV. Of that relaxation, 0.21 eV is the correction for the cell's size, mostly for the ions' polarisation beyond it. The motion and its forces are only those within the cell. By the forces that set off that motion, the phonons' mean energy is 27 meV, and so the Huang–Rhys factor is 26. That makes the band 0.32 eV wide at half its height in the cold, and 0.47 eV at 300 K. The two states' parabolas cross 0.27 eV up, which is the classical barrier to capture without light. Any error in HSE06's gap passes into these energies. Stiff modes rule the phonons' mean energy, so the Huang–Rhys factor is a lower bound. In our tests in GaN, this method's emission peaks were 0.15 to 0.9 eV too low."]}, "run_times": {"this_property": ["Our DFT code, r²SCAN single point, 2 runs (6 atoms): 6 s (100 k-points) and 9 s (338 k-points) on 4 vCPUs (AMD EPYC).", "Our DFT code, r²SCAN single point with band energies, 4 runs (6 atoms): from 6 s (100 k-points, bands at 39 k-points) to 9 s (100 k-points, bands at 61 k-points) on 4 vCPUs (AMD EPYC), summing to 29 s.", "Our DFT code, HSE06 single point with band energies, 2 runs (6 atoms, 128 k-points): 23 s (bands at 1 k-point) and 40 s (bands at 2 k-points) on 16 vCPUs (AMD EPYC).", "Our DFT code, r²SCAN DFPT Γ-point phonons, permittivity and Born charges with their ground state (6 atoms, 128 k-points, further k-points of its own for the field's response): 25 s on 16 vCPUs (AMD EPYC).", "pydefect, finite-size charge corrections, 12 runs: 3 to 6 s each on 4 vCPUs (AMD EPYC), summing to 47 s.", "Its runs, timed or not, include those on the perfect crystal, and any on an element, but not those behind its hull of competing phases."]}}